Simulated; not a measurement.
{"formula": "MnPd3", "space_group": "I4/mmm", "property": "phonon spectrum", "method": {"name": "harmonic phonons by finite displacements in r²SCAN", "program": "The DFT code for the forces and phonopy 4.13 for the interpolation, with our own scripts for the force constants and sums", "known_error": "In our tests on crystals that r²SCAN makes magnetic metals, the highest optical frequency at Γ, without any longitudinal shift, was typically 4% from the measured one and at worst 19% (12 crystals), but it gave a stable ferromagnet (hcp Co) a large imaginary mode in two programs."}, "notes": ["The force constants are from frozen waves at 4 distinct wavevectors, on a superlattice that is at least 7 Å across.", "The electrons are smeared by 0.15 eV, which weakens any anomaly that comes from the Fermi surface.", "On a superlattice under 10 Å across the displacements may be off by 5% or more, since it has few of the long waves on which they rest.", "The sums over the modes are given whether or not the crystal survives to each temperature, and leave out anharmonicity, thermal expansion, the electrons' part and the spins' part.", "The k-points can move a metal's low modes far: in our tests a denser mesh raised one by half in one metal, and made a large imaginary one real in another.", "An instability that the Fermi surface causes between the calculated wavevectors could be missed, as could a weak one to a uniform strain.", "The Debye temperature is that of a Debye spectrum with the same mean frequency, and can lie far from the usual one, which rests on the sound waves.", "The dispersion's lines are in the reciprocal axes of the conventional cell, and run from Γ up to the wave that doubles the primitive cell. A point with * is interpolated, which is least sure for the lowest branches, and can make a real mode imaginary. On a superlattice under 10 Å across, a low mode with * can be off by half or more, as one was in our test of HfVGe.", "Wavevectors q are in the reciprocal axes of the conventional cell.", "The remaining notes are on the crystal's structure and ground state.", "r²SCAN can give a metal moments that are too large, or that the real one lacks, and can choose the wrong order."], "structure": {"cell": {"a": 3.897, "c": 15.656}, "sites": [["Mn", "4e", 0, 0, 0.1243], ["Pd", "4c", 0, 0.5, 0], ["Pd", "4d", 0, 0.5, 0.25], ["Pd", "4e", 0, 0, 0.3749]], "relaxed_in": "r²SCAN", "starting_structure": "a measured one from the Crystallography Open Database"}, "values": {"has_imaginary_modes": false, "highest_frequency_cm-1": 232, "optical_frequencies_at_gamma_cm-1": [96, 96, 113, 113, 131, 139, 142, 142, 145, 163, 164, 164, 164, 167, 167, 183, 203, 203, 210, 210, 216], "frequencies_at_zone_boundary_cm-1": {"q = (0, 0, 1)": [57, 57, 59, 59, 88, 90, 128, 133, 133, 134, 134, 140, 156, 156, 163, 170, 182, 182, 190, 190, 204, 206, 215, 215], "q = (1/2, 1/2, 0)": [75, 75, 90, 90, 92, 94, 107, 109, 116, 118, 124, 126, 135, 138, 139, 172, 190, 196, 203, 205, 214, 214, 214, 232], "q = (1/2, 0, 1/2)": [78, 91, 100, 102, 104, 113, 120, 120, 127, 137, 145, 155, 156, 158, 175, 180, 183, 186, 186, 187, 189, 191, 196, 203]}, "dispersion_cm-1": {"(ζ, 0, 0)": {"ζ = 0": [0, 0, 0, 96, 96, 113, 113, 131, 139, 142, 142, 145, 163, 164, 164, 164, 167, 167, 183, 203, 203, 210, 210, 216], "ζ = 1/4*": [56, 58, 88, 93, 97, 112, 121, 121, 128, 140, 145, 146, 157, 159, 167, 168, 178, 179, 188, 196, 200, 201, 206, 208], "ζ = 1/2*": [79, 90, 97, 101, 110, 113, 115, 125, 127, 133, 147, 155, 155, 158, 176, 181, 182, 184, 186, 188, 190, 191, 196, 202], "ζ = 3/4*": [57, 57, 81, 81, 110, 122, 123, 132, 132, 133, 142, 143, 148, 159, 161, 168, 179, 180, 189, 196, 201, 203, 207, 207], "ζ = 1": [57, 57, 59, 59, 88, 90, 128, 133, 133, 134, 134, 140, 156, 156, 163, 170, 182, 182, 190, 190, 204, 206, 215, 215]}, "(ζ, ζ, 0)": {"ζ = 0": [0, 0, 0, 96, 96, 113, 113, 131, 139, 142, 142, 145, 163, 164, 164, 164, 167, 167, 183, 203, 203, 210, 210, 216], "ζ = 1/8*": [32, 40, 69, 95, 105, 105, 110, 124, 135, 141, 145, 150, 161, 161, 162, 167, 170, 170, 186, 201, 203, 205, 211, 212], "ζ = 1/4*": [57, 79, 90, 91, 101, 112, 115, 122, 131, 136, 141, 142, 143, 153, 158, 159, 180, 189, 197, 200, 201, 202, 207, 216], "ζ = 3/8*": [76, 80, 85, 92, 99, 109, 113, 116, 117, 123, 127, 128, 131, 142, 145, 176, 183, 193, 202, 204, 208, 210, 212, 226], "ζ = 1/2": [75, 75, 90, 90, 92, 94, 107, 109, 116, 118, 124, 126, 135, 138, 139, 172, 190, 196, 203, 205, 214, 214, 214, 232]}, "(0, 0, ζ)": {"ζ = 0": [0, 0, 0, 96, 96, 113, 113, 131, 139, 142, 142, 145, 163, 164, 164, 164, 167, 167, 183, 203, 203, 210, 210, 216], "ζ = 1/4*": [15, 15, 23, 92, 92, 117, 117, 130, 139, 139, 142, 142, 161, 161, 163, 166, 170, 170, 186, 201, 201, 211, 211, 216], "ζ = 1/2*": [30, 30, 46, 82, 82, 123, 123, 126, 129, 139, 140, 140, 158, 158, 163, 168, 175, 175, 192, 197, 197, 213, 213, 214], "ζ = 3/4*": [44, 44, 68, 71, 71, 108, 128, 128, 129, 137, 137, 140, 156, 156, 163, 170, 180, 180, 193, 193, 199, 210, 215, 215], "ζ = 1": [57, 57, 59, 59, 88, 90, 128, 133, 133, 134, 134, 140, 156, 156, 163, 170, 182, 182, 190, 190, 204, 206, 215, 215]}}, "density_of_states": {"bin_width_cm-1": 20, "percent_of_modes": [0, 0, 2, 6, 10, 11, 18, 12, 11, 15, 14, 1]}, "mean_frequency_cm-1": 147, "mean_frequency_by_element_cm-1": {"Mn": 167, "Pd": 140}, "debye_temperature_of_the_mean_frequency_K": 281, "widest_gap_cm-1": 0, "zero_point_energy_meV_per_atom": 27.3, "vibrational_free_energy_meV_per_atom": {"50 K": 27, "100 K": 23, "200 K": 2, "298 K": -29, "600 K": -170, "1000 K": -416}, "vibrational_entropy_J_per_K_mol_atoms": {"50 K": 3.3, "100 K": 12.1, "200 K": 26.2, "298 K": 35.5, "600 K": 52.6, "1000 K": 65.2}, "isochoric_heat_capacity_J_per_K_mol_atoms": {"50 K": 7.8, "100 K": 17.3, "200 K": 22.6, "298 K": 23.8, "600 K": 24.7, "1000 K": 24.8}, "isochoric_specific_heat_at_298_K_J_per_g_K": 0.255, "mean_on_site_force_constant_N_per_m": {"Mn": 94, "Pd": 136}, "rms_displacement_along_one_axis_at_298_K_Å": {"Mn": 0.081, "Pd": 0.075}, "rms_displacement_along_one_axis_at_0_K_Å": {"Mn": 0.044, "Pd": 0.036}, "rms_displacement_by_axis_at_298_K_Å": {"Mn": {"c": 0.082, "perpendicular to c": 0.081}, "Pd": {"c": 0.076, "perpendicular to c": 0.075}}}, "ground_state": {"method": "r²SCAN", "program": "dft", "energy_above_hull_meV_per_atom": 0, "magnetic_order": "antiferromagnetic"}, "notes_on_the_results": {"notes": ["The zone's boundary is listed only where a wave doubles the cell. The softest mode there has 87% of its kinetic energy on Pd and 13% on Mn, and moves the atoms mostly perpendicular to c. Pd moves furthest.", "The spectrum has no gap wider than 6 cm⁻¹.", "The forces are those of its calculated antiferromagnetic order at 0 K."]}, "run_times": {"this_property": ["r²SCAN single point, 25 runs (spin-polarised): from 27 s (16 atoms, 400 k-points) to 32 min (32 atoms, 200 k-points) on 16 vCPUs, summing to 4.8 h.", "phonopy, phonon spectrum and thermal properties from given force constants (8 atoms): 3 s on 4 vCPUs (AMD EPYC).", "phonopy, phonon density of states from given force constants (8 atoms): 3 s on 4 vCPUs (AMD EPYC).", "phonopy, phonon dispersion from given force constants (8 atoms): 2 s on 4 vCPUs (AMD EPYC).", "Together these used 77 vCPU-hours."]}}